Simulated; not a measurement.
{"formula": "CaCl2·6H2O", "space_group": "P321", "property": "refractive index and optical absorption", "method": {"name": "r²SCAN+rVV10 by independent particles, moved to HSE06's gap, without excitons, local fields, phonons or spin–orbit coupling", "program": "dft", "known_error": "In our tests on 54 crystals with direct gaps over 1.2 eV, it missed the refractive index measured below the gap by 3% on average, while Abbe numbers were about a quarter too high, and absorption near the edge was often only half the measured."}, "notes": ["Local fields would lower the index and the absorption most for light polarised perpendicular to its chains.", "The onsets share the error of HSE06's gap. In our tests on 19 crystals other than halides to which it gave over 6 eV, HSE06 missed the measured gap, mostly an edge of absorption, by 0.65 eV on average, and was usually too narrow.", "The remaining notes are on the crystal's structure and ground state.", "The gap in r²SCAN+rVV10 is typically 20 to 30% too narrow, by our tests."], "structure": {"cell": {"a": 7.796, "c": 3.835}, "sites": [["Ca", "1a", 0, 0, 0], ["O", "3e", 0.3126, 0, 0], ["O", "3f", 0.7867, 0, 0.5], ["H", "6g", 0.0997, 0.4374, 0.8975], ["H", "6g", 0.1137, 0.7674, 0.4731], ["Cl", "2d", "1/3", "2/3", 0.5659]], "relaxed_in": "r²SCAN+rVV10", "starting_structure": "a measured one from the Crystallography Open Database"}, "values": {"refractive_index_at_long_wavelengths": 1.56, "electronic_permittivity": 2.45, "refractive_index_at_589_nm": 1.58, "refractive_index_at_589_nm_by_polarisation": {"across c": 1.6, "along c": 1.54}, "birefringence_at_long_wavelengths": 0.052, "birefringence_at_589_nm": 0.053, "abbe_number": 60, "onset_of_direct_absorption_at_1_per_μm_eV": 6.53, "onset_above_band_gap_eV": 0.08, "onset_of_direct_absorption_at_10_per_μm_eV": 7.46, "direct_absorption_at_589_nm_per_μm": 0, "efficiency_of_an_ideal_solar_cell_0.5_μm_thick_by_direct_absorption_percent": 0.0}, "measured": ["The measured refractive index is 1.492, for light polarised along c, on crystals grown from solution (McMurdie et al., NBS Monograph 25, Section 12, 1975).", "The measured refractive index is 1.55, for light polarised in the basal plane, on crystals grown from solution (McMurdie et al., NBS Monograph 25, Section 12, 1975).", "An index that is measured with visible or near-infrared light lies above its long-wavelength limit, and the more so the nearer the light is to the gap.", "Measured: refractive index 1.4949 (at 589 nm, along c).", "Measured: refractive index 1.5504 (single crystal, at 589 nm, in the basal plane).", "Measured: refractive index 1.492 (antarcticite, at 589 nm, along c).", "Measured: refractive index 1.495 (antarcticite, single crystal, at 589 nm, along c).", "Measured: refractive index 1.55 (antarcticite, at 589 nm, in the basal plane)."], "ground_state": {"method": "r²SCAN+rVV10", "program": "dft", "energy_above_hull_meV_per_atom": 0, "magnetic_order": "none"}, "notes_on_the_results": {"notes": ["Every transition is moved up by 0.98 eV, which makes the least direct gap 6.45 eV, as in HSE06. That is also its band gap.", "The transition across r²SCAN+rVV10's least direct gap, at Γ, is allowed: its Kane energy 2|p|²/m is 1.76 eV, as a mean over polarisations (0.00 across c and 5.3 along c).", "Some polarisation reaches 1 per μm at 6.46 eV, and at 7.04 eV all of them do, a spread of 0.58 eV. By axis, it is first reached at 7.04 eV across c and 6.46 eV along c.", "Up to 13 eV, the mean ε₂, smoothed, has 5 peaks, of which the lowest in energy and the most prominent are 2.7 at 9.5 eV, 2.9 at 10.3 eV, 3.1 at 10.9 eV and 3.6 at 12.8 eV."]}, "run_times": {"this_property": ["HSE06 single point with band energies (21 atoms, 36 k-points, bands at 3 k-points): 17 s on 16 vCPUs (AMD EPYC).", "r²SCAN+rVV10 single point with independent-particle optics, 2 runs (21 atoms, 96 k-points): 19 s (1 k-point for the optics, 40 empty bands) and 5.1 min (56 empty bands) on 4 vCPUs (AMD EPYC).", "Together these used 26 vCPU-minutes."]}}